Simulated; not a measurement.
{"formula": "BaCaGe", "space_group": "Pnma", "property": "electric field gradients and quadrupole couplings", "method": {"name": "r²SCAN", "program": "dft", "known_error": "In our tests on 74 crystals, 83 quadrupole couplings of various elements lay typically 10% from the measured ones, and within 25% four times in five, though small ones can be far off."}, "notes": ["The gradients are for atoms at rest. Vzz is the tensor's principal value of largest size. A coupling is the size of eQVzz/h, for the isotope's tabulated quadrupole moment Q (Stone, IAEA, INDC(NDS)-0833, 2021)."], "caution": "The crystal's structure or ground state is in some doubt; see the notes after the results.", "structure": {"cell": {"a": 8.601, "b": 5.092, "c": 9.135}, "sites": [["Ba", "4c", 0.0276, 0.25, 0.1765], ["Ca", "4c", 0.1419, 0.25, 0.5759], ["Ge", "4c", 0.2827, 0.25, 0.8931]], "relaxed_in": "r²SCAN", "starting_structure": "a calculated one from the Materials Project"}, "values": {"sites": {"Ba": {"Vzz_1e21_V_per_m2": 7.44, "asymmetry": 0.41, "Vzz_axis": "at 29° to its shortest bond (to Ge)", "isotope": "137Ba", "quadrupole_coupling_size_MHz": 42.4, "highest_NQR_line_MHz": 21.8}, "Ca": {"Vzz_1e21_V_per_m2": -0.33, "asymmetry": 0.34, "isotope": "43Ca", "quadrupole_coupling_size_MHz": 0.329, "highest_NQR_line_MHz": 0.07}, "Ge": {"Vzz_1e21_V_per_m2": 1.42, "asymmetry": 0.09, "isotope": "73Ge", "quadrupole_coupling_size_MHz": 6.72, "highest_NQR_line_MHz": 1.12}}}, "ground_state": {"method": "r²SCAN", "program": "dft", "energy_above_hull_meV_per_atom": 0, "magnetic_order": "none"}, "notes_on_the_results": {"notes": ["The remaining notes are on the crystal's structure and ground state.", "In r²SCAN, a gap as narrow as this crystal's is often half the real one, or less."]}, "run_times": {"this_property": ["r²SCAN single point with electric field gradients (12 atoms, 90 k-points): 9 s on 4 vCPUs (AMD EPYC)."]}}